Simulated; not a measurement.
{"formula": "ScCo4Ga3", "space_group": "P4/mmm", "property": "magnetic ordering temperature, exchange couplings and magnons", "method": {"name": "r²SCAN linear response, with a classical Monte Carlo", "program": "The DFT code and UppASD 6.0.2"}, "notes": ["The spins are turned slightly, with all the electrons free to relax, and the energy is mapped on E = −Σ J e·e over pairs of unit vectors, so a positive J favours parallel spins.", "The model leaves out anisotropy, which can hold a collinear order against a small gain.", "The Curie–Weiss temperature is much rougher than an ordering temperature, and can have the wrong sign where couplings compete.", "A coupling's neighbours are the number of such pairs that an atom of its first site has, on average.", "The remaining notes are on the crystal's structure and ground state.", "r²SCAN puts the magnetic metals Cr, Fe and Co too low in energy beside many of their compounds, so one that has been made can seem unstable, most of all where that element is among its competing phases.", "r²SCAN can give a metal moments that are too large, or that the real one lacks, and can choose the wrong order."], "caution": "Some of these results are doubtful; see the notes after them.", "values": {"neel_temperature_K": null, "mean_field_temperature_K": null, "curie_weiss_temperature_K": -331, "model_keeps_the_order": false, "magnon_bandwidth_meV": null, "mean_spins_with_what_they_induce_μB": {"Co": 0.63}, "chief_couplings": [{"pair": "Co–Co", "distance_Å": 2.69, "neighbours": 1, "spins": "opposed", "J_meV": -14.5}, {"pair": "Co–Co", "distance_Å": 2.94, "neighbours": 4, "spins": "parallel", "J_meV": 3.2}, {"pair": "Co–Co", "distance_Å": 3.08, "neighbours": 1, "spins": "opposed", "J_meV": 12.4}, {"pair": "Co–Co", "distance_Å": 3.99, "neighbours": 4, "spins": "opposed", "J_meV": -9.5}, {"pair": "Co–Co", "distance_Å": 4.16, "neighbours": 2, "spins": "parallel", "J_meV": -7.5}, {"pair": "Co–Co", "distance_Å": 4.16, "neighbours": 2, "spins": "parallel", "J_meV": -5.4}, {"pair": "Co–Co", "distance_Å": 4.26, "neighbours": 4, "spins": "opposed", "J_meV": -9.5}, {"pair": "Co–Co", "distance_Å": 5.88, "neighbours": 4, "spins": "parallel", "J_meV": 5.9}]}, "structure": {"cell": {"a": 4.157, "c": 5.773}, "sites": [["Sc", "1a", 0, 0, 0], ["Co", "4i", 0, 0.5, 0.2669], ["Ga", "1b", 0, 0, 0.5], ["Ga", "1c", 0.5, 0.5, 0], ["Ga", "1d", 0.5, 0.5, 0.5]], "relaxed_in": "r²SCAN", "starting_structure": "a calculated one from the Alexandria database"}, "ground_state": {"method": "r²SCAN", "program": "dft", "energy_above_hull_meV_per_atom": 35, "magnetic_order": "antiferromagnetic"}, "notes_on_the_results": {"notes": ["In this calculation it is a metal.", "All of one atom's couplings add up to: Co +85.2 meV. In such a sum each counts as positive where it favours this order. The model fades them out between 12 and 24 Å, and each sum is of the faded ones, though the chief couplings are given whole. In the model, parallel spins lie 85 meV per spin above this order, with the structure held.", "Cooled in UppASD, the model ends in another collinear order, 3.2 meV per spin below this order. That gain is 6.9% of the cooled state's energy. In that state the Co–Co pairs at 3.99 Å that are opposed in this order have a mean cosine of 0.00, and the Co–Co pairs at 4.16 Å that are parallel in this order have a mean cosine of −1.00.", "In a classical Monte Carlo (UppASD) the cooled state orders at 255 K, against 354 K in mean field. Since that state isn't the collinear order that was calculated, neither of its temperatures is given as a value. Couplings from small turns may not hold so far from the calculated order, so they suggest only that turning some spins would lower it. Moments this small change their size as they turn, which the model leaves out, so the temperatures may be wrong by a factor of two or more.", "The response is on a k-mesh of 864 points, with a smearing of 0.1 eV.", "A metal's distant couplings converge slowly. In our test on 142 metals of up to 16 atoms, by the force theorem, a k-mesh 1.5 times as fine, with the couplings faded out by 36 Å, changed the mean-field temperature by a median 1%. It changed those stiffnesses and magnon speeds that we would give as values by a median 3%, and one in ten by over 14%, and it reversed the order's stability against small turns in 9 of the metals."]}, "run_times": {"this_property": ["r²SCAN single point (8 atoms, 150 k-points, spin-polarised, light settings): 10 s on 4 vCPUs (AMD EPYC).", "r²SCAN single point with exchange couplings (8 atoms, 864 k-points, spin-polarised): 9.1 min on 8 vCPUs (Intel Xeon).", "UppASD, classical Heisenberg Monte Carlo temperature scan with the model's ground state (4 spins and 4,664 couplings per cell, supercells of some thousands of spins): 21 min on 4 vCPUs (Intel Xeon).", "Together these used 2.6 vCPU-hours."]}}